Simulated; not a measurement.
{"formula": "SrBiMnSbO6", "space_group": "Pc", "property": "Mössbauer parameters", "of": {"nucleus": "121Sb"}, "method": {"name": "r²SCAN", "program": "dft", "known_error": "In our tests its isomer shifts missed 16 measured ones by 0.5 mm/s on average, and its quadrupole couplings missed 83 measured ones of various elements, three of them Sb's, by 10% in the median."}, "notes": ["Those differ slightly, which adds to the error of any difference between the runs, and can by itself fail a check.", "The parameters are for atoms at rest. Velocities are for the γ ray of 37.13 keV. They are calculated without the U, on the structure and in the magnetic order that r²SCAN+U gave. The coupling is eQVzz, for the ground level's tabulated quadrupole moment Q of −543 mb (Stone, IAEA, INDC(NDS)-0833, 2021).", "The hyperfine field rests on the calculated magnetic order, leaves out its orbital and dipolar parts, and isn't given as a value. At Sb in Pd₂MnSb it was 15% too large (Phys. Rev. C 13, OSTI 7362589).", "The isomer shift is against InSb, from the density at the nucleus by a straight line that is fitted to the measured shifts of 16 sites. In our tests that line put InSb itself at +0.47 mm/s, and not at zero. How well it ranks similar crystals hasn't been tested.", "Spin–orbit coupling is left out, which can move the gradients at and beside Bi and Sb. In our tests it moved some heavy elements' by next to nothing, and Bi's in Bi₂Se₃ by over half.", "The gradients are those of the magnetic state, whose order, uneven filling of the orbitals or slight distortion can give a site a gradient or an asymmetry that the structure's symmetry forbids.", "The remaining notes are on the crystal's structure and ground state.", "In our tests on oxides, the gap in r²SCAN with a U missed measured ones by 0.5 eV on average, and was about as often too wide as too narrow.", "With spin–orbit coupling a gap in r²SCAN+U is usually too narrow, so it needn't be nearer the real one than the gap without.", "r²SCAN+U can choose the wrong magnetic order, or give one to a crystal that really has none."], "caution": "The crystal's structure or ground state is in some doubt; see the notes after the results.", "structure": {"cell": {"a": 5.585, "b": 5.885, "c": 9.855, "beta": 124.45}, "sites": [["Sr", "2a", 0, 0.2069, 0], ["Bi", "2a", 0.4613, 0.3145, 0.4733], ["Mn", "2a", 0.2394, 0.2383, 0.7476], ["Sb", "2a", 0.7422, 0.2444, 0.2555], ["O", "2a", 0.0011, 0.4873, 0.8103], ["O", "2a", 0.0785, 0.0601, 0.2973], ["O", "2a", 0.4236, 0.43, 0.241], ["O", "2a", 0.5119, 0.0336, 0.7103], ["O", "2a", 0.5696, 0.2939, 0.0176], ["O", "2a", 0.8862, 0.2189, 0.4946]], "relaxed_in": "r²SCAN+U (U = 1.7 eV on Mn)", "starting_structure": "a calculated one from the Alexandria database"}, "values": {"sites": {"Sb": {"isomer_shift_mm_per_s": 7.46, "quadrupole_coupling_mm_per_s": 2.21, "Vzz_1e21_V_per_m2": -5.03, "asymmetry": 0.34, "Vzz_axis": "towards a neighbouring O", "contact_hyperfine_field_T": null}}}, "ground_state": {"method": "r²SCAN+U", "program": "dft", "energy_above_hull_meV_per_atom": 1, "magnetic_order": "antiferromagnetic"}, "notes_on_the_results": {"notes": ["At Sb the calculation gives a contact hyperfine field of size 5.8 T.", "By Löwdin's projections, Sb's valence shell holds 0.99 s and 1.81 p electrons, of which the p orbital along the axis of Vzz holds 0.60 electrons, and the two across it 0.60 each on average. These counts move charge from anions to cations, so they compare only between sites with like neighbours, and to about 0.03 electron. In our tests an imbalance of under 0.2 electron followed the gradient poorly. In a few test crystals an s electron was worth about −19 mm/s of shift, and a p electron +1.", "The remaining notes are on the crystal's structure and ground state.", "The ground state's band edges weren't searched for again with spin–orbit coupling, so its gap with that may be too wide."]}, "run_times": {"this_property": ["r²SCAN single point, 2 runs (40 atoms, spin-polarised): 17 s (16 k-points) and 80 s (75 k-points) on 16 vCPUs (AMD EPYC).", "r²SCAN single point with electric field gradients (40 atoms, 75 k-points, spin-polarised): 1.9 min on 16 vCPUs (AMD EPYC).", "r²SCAN single point (40 atoms, 75 k-points, spin-polarised): 2.3 min on 16 vCPUs (AMD EPYC).", "Together these used 93 vCPU-minutes."]}}